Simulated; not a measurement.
{"material": "amorphous SiO₂/largely crystalline HfO₂ with an oxide layer of 75% Mg and 25% Li", "family": "dipole layers between amorphous silica and largely crystalline hafnia", "design": {"dopant": "Mg", "codopant": "Li", "share": 25}, "added_cations_1e14_per_cm2": {"Li": 1.81, "Mg": 5.44}, "method": "Learned potentials made this structure. NEP89 quenched the two films, and PET-MAD relaxed them, and then, with every mass set to 25 u, melted the middle of the stack at 5000 K, held it at 3200 K for 4.5 ps, cooled it to 1400 K in 9 ps and then to 100 K, and relaxed it. r²SCAN at 500 eV (PAW, Γ point, dipole correction) then relaxed it for up to 12 steps, towards 0.12 eV/Å. Atoms tagged 0 stayed where the potentials put them, and those tagged 2 moved as one body. The undoped stacks' and crystalline oxides' values were calculated beforehand in the DFT code, with the same PAW files. A threshold shift is the vacuum step of a blank, which is the same stack with a layer of HfO₂, less this stack's.", "check_against_measurements": "This method missed its check: for six elements, differences between mean shifts were 0.32 V off, where 0.25 was allowed and predicting no change gives 0.44. That supports a large change's direction, and not its size. The other quantities are unchecked. No measured shift was compared for Li.", "limits": "There is no silicon channel, gate metal or fixed charge, and the layer was put at the interface by hand. The potentials have no explicit long-range electrostatics. PET-MAD's energies favour large dipoles more than r²SCAN's do, so it probably exaggerates differences between layers. The slab's free faces can set its gap. The melt's height is fixed by an assumed volume for each oxide, which the added thickness mostly repeats.", "note": "This is one small glass. Its step scatters from glass to glass by 0.6 to 1.2 V, depending on the layer, so only the mean of many is a prediction. A state's shares are as the DFT code divides it among the atoms, and another division would give other shares.", "zero_of_the_shifts": "The blank only adds HfO₂ to HfO₂, which should shift nothing, yet its vacuum step lies 0.26 ± 0.05 V from that of the stack with no layer, for an unknown cause. So the zero of these shifts is unsure by about that much, and those from the blank were mostly more negative than the measured ones.", "threshold_shift_of_all_cells_V": {"mean": -0.521, "standard_error": 0.086, "cells": 126, "mean_from_the_stack_with_no_layer": -0.262}, "r2SCAN": {"vacuum_step_hafnia_less_silica_eV": -1.145, "slab_gap_eV": 4.592, "highest_filled_state_shares": {"O": 0.95, "Si": 0.0, "Hf": 0.05, "Li": 0.0, "Mg": 0.0}, "lowest_empty_state_shares": {"O": 0.4, "Si": 0.0, "Hf": 0.6, "Li": 0.0, "Mg": 0.0}, "threshold_shift_V": -0.696, "largest_force_left_eV_per_angstrom": 0.094, "dopants": {"Li": {"effective_coordination_number": 3.02, "oxygen_bond_angstrom": 1.969, "share_of_its_oxygens_on_Si": 1.0, "share_of_its_oxygens_on_Hf": 0.14}, "Mg": {"effective_coordination_number": 4.02, "oxygen_bond_angstrom": 1.992, "share_of_its_oxygens_on_Si": 0.33, "share_of_its_oxygens_on_Hf": 0.67}}, "Si_O_Si_bridges": 42, "oxygens_on_one_Si": 12, "O_O_bonds": 0}, "structure_from_the_learned_potentials": {"cell_angstrom": [10.5, 10.5, 28.0], "elements": "O Si O Si O O Si Si O Si O Si O O O O Si O O O O Si Si O O O Si O O O O O Si O O O O Si O O O O Si O O Si Si Si O O O Si O O Si O O O O O O Si Si O O O O O Si Si Si Si O Hf O O Hf O O O Hf Hf O O O Hf O Hf O Hf O O Hf O O O O Hf O O O O O Hf Hf O O Hf Hf O O Hf Hf O Hf O O Hf O O O O O O O O Hf O Hf O Hf O O O O O O Hf O O O Hf Hf Hf O O O O O Li Mg O Mg Mg Mg Mg O Mg Li", "tags": "001110000111110001010111100110010101011101101011111100110110000000000011112222222112121111212222121111112121222222222121111222211122121211112111111111111111111", "positions_angstrom": [[10.264, 2.8, 5.473], [2.263, 7.018, 7.018], [2.403, 0.599, 12.097], [3.136, 2.007, 12.194], [3.883, 7.124, 10.858], [3.798, 2.827, 8.263], [10.419, 5.594, 7.513], [8.931, 3.667, 5.982], [3.517, 6.931, 6.015], [3.306, 8.516, 14.297], [0.853, 4.792, 13.592], [3.99, 3.43, 9.72], [5.458, 3.148, 10.265], [6.067, 8.587, 10.441], [2.628, 7.058, 8.598], [5.298, 7.05, 7.839], [6.586, 6.3, 8.431], [4.718, 1.931, 12.449], [7.691, 7.498, 8.496], [9.041, 6.732, 10.802], [1.378, 5.684, 6.835], [8.644, 10.262, 13.579], [2.893, 9.7, 11.466], [9.065, 2.476, 9.949], [7.183, 2.908, 12.243], [4.754, 1.205, 6.321], [3.985, 2.627, 6.658], [6.331, 0.729, 10.734], [9.416, 5.237, 17.107], [5.816, 10.239, 8.292], [1.142, 0.468, 6.104], [3.978, 10.07, 10.313], [9.658, 3.0, 8.544], [0.057, 2.986, 11.933], [2.437, 2.69, 6.11], [3.456, 4.231, 15.459], [10.167, 6.987, 8.29], [5.505, 7.117, 10.964], [3.527, 4.936, 9.578], [3.498, 8.952, 12.744], [7.506, 3.908, 5.196], [1.55, 8.982, 10.876], [5.572, 10.038, 9.919], [3.308, 9.922, 7.414], [2.323, 2.754, 13.354], [5.055, 7.336, 6.251], [0.444, 9.768, 9.958], [9.077, 7.526, 9.393], [6.182, 5.98, 9.97], [2.879, 2.802, 10.765], [9.513, 9.037, 9.821], [0.769, 3.176, 13.428], [1.452, 8.335, 6.51], [1.031, 9.946, 8.51], [2.765, 6.298, 10.026], [0.301, 0.755, 10.525], [5.306, 8.948, 6.028], [1.452, 5.851, 10.837], [6.044, 6.921, 12.442], [5.923, 6.235, 5.386], [10.247, 4.506, 8.696], [1.723, 9.815, 7.088], [6.281, 4.722, 5.957], [6.855, 5.044, 7.446], [4.933, 3.802, 6.029], [8.547, 2.899, 7.365], [9.44, 5.187, 6.292], [0.447, 2.175, 7.958], [0.943, 2.064, 6.389], [4.836, 10.209, 6.986], [9.736, 1.708, 11.247], [6.027, 2.178, 11.463], [4.069, 5.654, 19.071], [0.184, 8.759, 15.916], [0.683, 6.553, 22.741], [0.678, 8.995, 22.802], [9.433, 2.607, 22.38], [2.429, 6.602, 20.782], [4.178, 6.552, 22.739], [2.43, 1.355, 20.798], [2.429, 7.848, 22.371], [2.123, 5.632, 14.994], [5.848, 8.048, 17.33], [9.429, 9.327, 20.989], [2.112, 9.029, 15.26], [5.932, 2.607, 22.38], [9.319, 10.385, 17.016], [2.612, 1.382, 18.597], [10.405, 2.462, 14.549], [8.87, 2.081, 15.757], [5.926, 6.606, 20.781], [2.216, 3.252, 18.126], [0.682, 5.189, 21.264], [2.43, 4.073, 20.983], [7.681, 8.995, 22.804], [0.68, 3.751, 22.798], [6.055, 0.086, 17.09], [9.43, 7.851, 22.372], [5.808, 5.113, 17.225], [2.147, 5.668, 17.073], [8.767, 7.816, 16.43], [7.72, 0.042, 19.156], [7.788, 7.859, 18.929], [9.398, 6.651, 18.549], [4.18, 10.441, 21.28], [0.477, 6.915, 15.21], [9.433, 6.603, 20.785], [3.882, 4.292, 17.362], [7.681, 10.443, 21.282], [5.932, 4.077, 20.985], [7.681, 1.309, 22.757], [2.431, 2.604, 22.38], [0.68, 10.441, 21.281], [9.434, 4.073, 20.981], [7.684, 5.189, 21.262], [0.684, 1.308, 22.757], [4.178, 8.993, 22.8], [9.49, 1.115, 18.618], [4.181, 1.307, 22.756], [3.293, 6.903, 14.202], [10.176, 2.469, 17.371], [7.681, 2.312, 17.832], [0.477, 7.896, 18.033], [5.931, 9.331, 20.993], [7.684, 3.752, 22.795], [5.931, 1.359, 20.798], [5.929, 7.849, 22.371], [2.913, 0.514, 16.906], [6.04, 1.348, 18.646], [7.714, 9.054, 13.117], [4.18, 5.189, 21.263], [2.429, 9.328, 20.989], [7.656, 5.337, 19.113], [9.431, 1.354, 20.799], [9.984, 9.651, 14.294], [7.678, 6.554, 22.735], [0.8, 0.424, 19.133], [2.165, 6.89, 18.682], [0.567, 5.482, 19.211], [4.279, 0.182, 19.159], [4.18, 3.75, 22.796], [7.578, 9.151, 17.44], [4.254, 9.564, 16.933], [5.989, 6.537, 18.628], [7.933, 0.728, 14.68], [3.338, 8.259, 18.078], [9.006, 0.775, 12.309], [4.661, 9.042, 15.012], [8.744, 5.814, 13.408], [1.328, 3.99, 10.428], [0.563, 4.187, 17.714], [4.637, 2.619, 18.186], [7.94, 7.284, 12.399], [7.553, 4.254, 13.513], [10.353, 5.84, 12.068], [9.196, 6.088, 15.316], [7.904, 3.737, 15.369], [7.594, 4.251, 17.343], [5.918, 8.673, 13.521]]}, "structure_after_r2SCAN": {"cell_angstrom": [10.5, 10.5, 28.0], "elements": "O Si O Si O O Si Si O Si O Si O O O O Si O O O O Si Si O O O Si O O O O O Si O O O O Si O O O O Si O O Si Si Si O O O Si O O Si O O O O O O Si Si O O O O O Si Si Si Si O Hf O O Hf O O O Hf Hf O O O Hf O Hf O Hf O O Hf O O O O Hf O O O O O Hf Hf O O Hf Hf O O Hf Hf O Hf O O Hf O O O O O O O O Hf O Hf O Hf O O O O O O Hf O O O Hf Hf Hf O O O O O Li Mg O Mg Mg Mg Mg O Mg Li", "tags": "001110000111110001010111100110010101011101101011111100110110000000000011112222222112121111212222121111112121222222222121111222211122121211112111111111111111111", "positions_angstrom": [[10.264, 2.8, 5.473], [2.263, 7.018, 7.018], [2.425, 0.683, 12.089], [3.204, 2.07, 12.181], [3.932, 7.126, 10.87], [3.798, 2.827, 8.263], [10.419, 5.594, 7.513], [8.931, 3.667, 5.982], [3.517, 6.931, 6.015], [3.51, 8.695, 14.222], [0.956, 4.896, 13.562], [4.048, 3.459, 9.696], [5.518, 3.172, 10.224], [6.072, 8.639, 10.451], [2.628, 7.058, 8.598], [5.298, 7.05, 7.839], [6.586, 6.3, 8.431], [4.782, 1.954, 12.422], [7.691, 7.498, 8.496], [9.081, 6.752, 10.771], [1.378, 5.684, 6.835], [8.773, 10.37, 13.576], [2.928, 9.804, 11.427], [9.074, 2.504, 9.957], [7.214, 3.003, 12.229], [4.754, 1.205, 6.321], [3.985, 2.627, 6.658], [6.383, 0.77, 10.719], [9.668, 5.453, 16.978], [5.816, 10.239, 8.292], [1.142, 0.468, 6.104], [3.989, 10.171, 10.256], [9.658, 3.0, 8.544], [0.167, 3.066, 11.875], [2.437, 2.69, 6.11], [3.694, 4.429, 15.327], [10.167, 6.987, 8.29], [5.553, 7.154, 10.97], [3.606, 4.967, 9.527], [3.658, 9.088, 12.656], [7.506, 3.908, 5.196], [1.586, 9.042, 10.888], [5.591, 10.091, 9.916], [3.308, 9.922, 7.414], [2.43, 2.862, 13.334], [5.055, 7.336, 6.251], [0.458, 9.796, 9.964], [9.087, 7.548, 9.372], [6.21, 6.003, 9.978], [2.945, 2.857, 10.754], [9.528, 9.057, 9.821], [0.877, 3.285, 13.373], [1.452, 8.335, 6.51], [1.031, 9.946, 8.51], [2.83, 6.306, 10.013], [0.32, 0.787, 10.519], [5.306, 8.948, 6.028], [1.519, 5.855, 10.819], [6.148, 6.976, 12.434], [5.923, 6.235, 5.386], [10.247, 4.506, 8.696], [1.723, 9.815, 7.088], [6.281, 4.722, 5.957], [6.855, 5.044, 7.446], [4.933, 3.802, 6.029], [8.547, 2.899, 7.365], [9.44, 5.187, 6.292], [0.447, 2.175, 7.958], [0.943, 2.064, 6.389], [4.836, 10.209, 6.986], [9.8, 1.783, 11.242], [6.089, 2.229, 11.443], [4.345, 5.935, 18.931], [0.421, 8.945, 15.81], [0.975, 6.862, 22.605], [0.97, 9.304, 22.667], [9.725, 2.916, 22.244], [2.721, 6.911, 20.646], [4.471, 6.861, 22.603], [2.722, 1.664, 20.662], [2.721, 8.157, 22.235], [2.325, 5.793, 14.872], [6.108, 8.32, 17.212], [9.721, 9.636, 20.853], [2.327, 9.242, 15.169], [6.224, 2.916, 22.244], [9.617, 10.583, 16.927], [2.905, 1.662, 18.451], [10.509, 2.544, 14.463], [8.992, 2.252, 15.702], [6.219, 6.915, 20.646], [2.486, 3.53, 18.004], [0.974, 5.499, 21.128], [2.722, 4.382, 20.847], [7.973, 9.304, 22.668], [0.972, 4.061, 22.663], [6.316, 0.352, 16.97], [9.722, 8.16, 22.237], [6.074, 5.395, 17.086], [2.434, 5.931, 16.924], [9.007, 8.011, 16.339], [7.992, 0.32, 19.027], [8.065, 8.137, 18.808], [9.657, 6.903, 18.398], [4.472, 10.751, 21.144], [0.702, 7.107, 15.066], [9.725, 6.912, 20.65], [4.152, 4.554, 17.219], [7.973, 10.752, 21.147], [6.224, 4.387, 20.849], [7.974, 1.619, 22.621], [2.723, 2.914, 22.245], [0.972, 10.751, 21.145], [9.726, 4.382, 20.845], [7.976, 5.498, 21.126], [0.976, 1.617, 22.621], [4.47, 9.302, 22.665], [9.798, 1.343, 18.498], [4.474, 1.616, 22.62], [3.507, 7.084, 14.146], [10.42, 2.704, 17.248], [7.944, 2.556, 17.698], [0.747, 8.134, 17.878], [6.223, 9.64, 20.857], [7.976, 4.061, 22.659], [6.223, 1.668, 20.662], [6.222, 8.158, 22.235], [3.19, 0.795, 16.76], [6.308, 1.609, 18.521], [7.858, 9.145, 13.116], [4.472, 5.498, 21.128], [2.721, 9.637, 20.854], [7.929, 5.609, 18.976], [9.723, 1.663, 20.664], [10.168, 9.794, 14.19], [7.97, 6.864, 22.599], [1.107, 0.692, 19.007], [2.446, 7.146, 18.544], [0.839, 5.758, 19.068], [4.561, 0.45, 19.021], [4.472, 4.059, 22.661], [7.84, 9.411, 17.315], [4.522, 9.837, 16.808], [6.258, 6.807, 18.493], [8.08, 0.788, 14.728], [3.589, 8.538, 17.946], [9.033, 0.913, 12.318], [4.876, 9.24, 14.897], [8.874, 5.94, 13.344], [1.374, 4.007, 10.382], [0.81, 4.416, 17.599], [4.912, 2.892, 18.058], [8.038, 7.393, 12.353], [7.633, 4.414, 13.43], [10.436, 5.911, 12.022], [9.419, 6.292, 15.194], [8.052, 3.9, 15.266], [7.846, 4.505, 17.219], [6.066, 8.782, 13.442]]}, "run_times": ["melt and quench of 2 cells with the learned potential PET-MAD, 64 runs (159 atoms): 2,486 to 4,878 s each on 4 vCPUs (AMD EPYC, Intel Xeon).", "r²SCAN relaxation, 127 runs (159 atoms): 87 to 1,360 s each on 16 vCPUs (AMD EPYC, Intel Xeon).", "HSE06 single point, 4 runs (159 atoms): 569 to 758 s each on 16 vCPUs (Intel Xeon)."]}